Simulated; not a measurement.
{"material": "amorphous SiO₂/largely crystalline HfO₂ with an oxide layer of 75% Mg and 25% B", "family": "dipole layers between amorphous silica and largely crystalline hafnia", "design": {"dopant": "Mg", "codopant": "B", "share": 25}, "added_cations_1e14_per_cm2": {"B": 1.81, "Mg": 5.44}, "method": "Learned potentials made this structure. NEP89 quenched the two films, and PET-MAD relaxed them, and then, with every mass set to 25 u, melted the middle of the stack at 5000 K, held it at 3200 K for 4.5 ps, cooled it to 1400 K in 9 ps and then to 100 K, and relaxed it. r²SCAN at 500 eV (PAW, Γ point, dipole correction) then relaxed it for up to 12 steps, towards 0.12 eV/Å. Atoms tagged 0 stayed where the potentials put them, and those tagged 2 moved as one body. The undoped stacks' and crystalline oxides' values were calculated beforehand in the DFT code, with the same PAW files. A threshold shift is the vacuum step of a blank, which is the same stack with a layer of HfO₂, less this stack's.", "check_against_measurements": "This method missed its check: for six elements, differences between mean shifts were 0.32 V off, where 0.25 was allowed and predicting no change gives 0.44. That supports a large change's direction, and not its size. The other quantities are unchecked.", "limits": "There is no silicon channel, gate metal or fixed charge, and the layer was put at the interface by hand. The potentials have no explicit long-range electrostatics. PET-MAD's energies favour large dipoles more than r²SCAN's do, so it probably exaggerates differences between layers. The slab's free faces can set its gap. The melt's height is fixed by an assumed volume for each oxide, which the added thickness mostly repeats.", "note": "This is one small glass. Its step scatters from glass to glass by 0.6 to 1.2 V, depending on the layer, so only the mean of many is a prediction. A state's shares are as the DFT code divides it among the atoms, and another division would give other shares.", "zero_of_the_shifts": "The blank only adds HfO₂ to HfO₂, which should shift nothing, yet its vacuum step lies 0.26 ± 0.05 V from that of the stack with no layer, for an unknown cause. So the zero of these shifts is unsure by about that much, and those from the blank were mostly more negative than the measured ones. This layer's mean shift is negative from the blank and positive from the stack with no layer, so the calculation doesn't show which way it moves a threshold.", "threshold_shift_of_all_cells_V": {"mean": -0.248, "standard_error": 0.075, "cells": 127, "mean_from_the_stack_with_no_layer": 0.017}, "r2SCAN": {"vacuum_step_hafnia_less_silica_eV": -1.503, "slab_gap_eV": 4.197, "highest_filled_state_shares": {"Si": 0.04, "O": 0.94, "Hf": 0.0, "Mg": 0.02, "B": 0.0}, "lowest_empty_state_shares": {"Si": 0.0, "O": 0.39, "Hf": 0.61, "Mg": 0.0, "B": 0.0}, "threshold_shift_V": 0.882, "largest_force_left_eV_per_angstrom": 0.1, "dopants": {"B": {"effective_coordination_number": 2.99, "oxygen_bond_angstrom": 1.367, "share_of_its_oxygens_on_Si": 0.33, "share_of_its_oxygens_on_Hf": 0.5}, "Mg": {"effective_coordination_number": 4.12, "oxygen_bond_angstrom": 1.985, "share_of_its_oxygens_on_Si": 0.5, "share_of_its_oxygens_on_Hf": 0.6}}, "Si_O_Si_bridges": 42, "oxygens_on_one_Si": 12, "O_O_bonds": 0}, "structure_from_the_learned_potentials": {"cell_angstrom": [10.5, 10.5, 29.0], "elements": "Si O O Si Si O O O O Si O O O Si O Si O Si O O O O Si O Si Si Si Si O O Si O O O Si Si Si Si O O O O Si O O O Si O O O O O O O O Si O O O O O O O O O Si O Si O Si O Si O O O Hf O O Hf O Hf Hf Hf O O Hf Hf O Hf O O O Hf O Hf O O O O O Hf Hf O O Hf O Hf O O O O O O Hf Hf O O Hf O O O O O Hf O Hf O O O Hf O Hf O O O Hf Hf O O Hf O O O O O O O Mg Mg O Mg Mg O O O B B O O Mg Mg", "tags": "01111010111010101101110001110011001101001000010100111111110111100010000121221121212121122221121111212221221111211112212212112222221221121211212111111111111111111", "positions_angstrom": [[6.169, 8.598, 8.846], [1.491, 7.526, 11.75], [9.852, 3.265, 9.899], [0.4, 8.69, 11.797], [7.877, 6.006, 12.269], [3.147, 6.063, 7.086], [3.019, 5.51, 11.354], [7.966, 6.501, 6.343], [5.478, 8.14, 10.251], [9.472, 7.837, 14.401], [10.353, 4.126, 14.952], [3.481, 0.656, 8.506], [8.996, 0.988, 13.526], [1.668, 5.991, 7.776], [1.178, 10.106, 11.723], [1.436, 3.488, 6.477], [7.06, 3.471, 17.654], [2.71, 10.272, 12.393], [7.749, 8.847, 9.037], [5.273, 7.809, 13.056], [5.061, 1.347, 10.508], [10.235, 8.843, 13.323], [9.06, 3.06, 6.823], [9.16, 4.525, 7.467], [2.323, 1.757, 8.694], [9.973, 4.039, 11.277], [8.429, 1.179, 15.01], [1.708, 6.23, 10.802], [2.502, 4.258, 5.464], [5.231, 5.897, 5.686], [8.651, 7.742, 9.811], [8.596, 4.622, 11.894], [0.892, 1.212, 9.215], [1.892, 6.64, 9.256], [5.38, 8.826, 11.75], [0.749, 3.323, 13.868], [6.396, 6.218, 6.83], [5.404, 6.393, 13.814], [6.425, 4.864, 7.767], [9.197, 1.808, 7.856], [6.488, 5.559, 12.943], [5.918, 7.503, 7.686], [6.14, 3.351, 7.19], [2.119, 2.193, 7.141], [5.834, 2.175, 8.26], [2.932, 2.758, 9.857], [3.899, 4.96, 6.114], [3.863, 9.436, 11.694], [10.445, 3.09, 5.883], [4.702, 3.563, 6.441], [4.075, 5.507, 13.784], [2.96, 1.341, 12.132], [0.407, 5.327, 11.022], [0.048, 3.07, 12.428], [6.573, 9.816, 12.034], [3.843, 2.235, 11.125], [4.333, 3.465, 12.045], [9.013, 0.844, 10.342], [7.493, 2.953, 6.308], [5.656, 6.561, 15.425], [7.813, 6.889, 10.914], [9.815, 8.497, 10.649], [1.095, 1.916, 14.544], [9.209, 6.753, 8.674], [0.376, 6.528, 6.856], [5.028, 0.92, 8.925], [8.544, 6.927, 13.434], [9.854, 1.72, 9.339], [5.696, 10.062, 8.425], [9.309, 6.097, 7.226], [1.32, 4.409, 7.837], [3.375, 4.623, 12.654], [7.424, 10.094, 21.718], [0.025, 0.61, 18.459], [2.171, 2.359, 23.484], [5.675, 3.73, 22.008], [0.948, 3.189, 17.639], [10.455, 6.846, 15.177], [3.926, 6.314, 23.111], [2.105, 8.646, 19.924], [2.174, 3.729, 22.011], [5.736, 10.066, 18.323], [9.174, 8.98, 22.011], [5.683, 0.928, 19.849], [5.677, 5.168, 23.535], [7.292, 2.3, 19.389], [0.342, 7.242, 19.395], [7.423, 7.568, 21.527], [0.426, 6.315, 23.111], [0.422, 7.567, 21.527], [9.174, 7.61, 23.484], [5.664, 8.663, 19.885], [1.917, 9.979, 18.356], [5.676, 10.418, 23.534], [2.268, 4.807, 18.19], [2.356, 1.067, 19.493], [0.555, 5.839, 17.721], [9.176, 3.027, 19.79], [2.171, 7.608, 23.486], [3.822, 9.041, 18.104], [2.174, 8.979, 22.012], [7.426, 6.315, 23.11], [3.919, 7.567, 21.528], [4.655, 1.167, 17.658], [0.424, 1.066, 23.109], [0.424, 10.093, 21.721], [0.559, 2.287, 19.414], [5.876, 6.275, 18.882], [7.654, 0.63, 18.226], [3.738, 6.183, 17.586], [0.42, 2.317, 21.524], [7.827, 5.921, 16.686], [9.146, 8.794, 19.772], [9.723, 5.433, 16.302], [7.545, 7.324, 19.469], [9.174, 10.418, 23.534], [3.918, 2.317, 21.525], [5.567, 5.26, 17.132], [0.426, 4.844, 21.721], [2.175, 10.417, 23.535], [2.253, 3.567, 19.85], [5.672, 2.36, 23.48], [2.201, 6.213, 19.633], [3.914, 7.425, 19.32], [2.177, 5.167, 23.536], [3.925, 1.066, 23.109], [9.172, 2.36, 23.48], [3.925, 4.843, 21.721], [5.672, 7.61, 23.482], [9.175, 3.731, 22.009], [4.752, 0.891, 14.893], [7.425, 1.066, 23.107], [3.924, 10.093, 21.721], [5.456, 9.452, 16.041], [3.951, 3.668, 17.637], [5.674, 8.981, 22.01], [4.106, 2.226, 19.346], [7.42, 2.319, 21.524], [5.669, 3.489, 19.897], [9.13, 9.752, 17.634], [9.176, 5.168, 23.534], [9.129, 6.197, 19.501], [7.425, 4.846, 21.719], [7.349, 8.61, 17.85], [9.579, 0.583, 16.023], [8.059, 2.668, 15.591], [8.68, 8.649, 15.547], [4.415, 2.358, 16.136], [8.011, 0.492, 11.857], [2.13, 0.297, 16.594], [0.414, 0.256, 13.794], [0.731, 1.644, 16.422], [5.864, 3.663, 15.708], [2.358, 9.896, 13.906], [7.074, 0.344, 15.133], [5.76, 0.096, 15.308], [7.024, 3.219, 16.292], [2.113, 4.095, 13.485], [0.367, 8.612, 17.837], [6.942, 7.909, 16.044], [3.455, 9.996, 15.482]]}, "structure_after_r2SCAN": {"cell_angstrom": [10.5, 10.5, 29.0], "elements": "Si O O Si Si O O O O Si O O O Si O Si O Si O O O O Si O Si Si Si Si O O Si O O O Si Si Si Si O O O O Si O O O Si O O O O O O O O Si O O O O O O O O O Si O Si O Si O Si O O O Hf O O Hf O Hf Hf Hf O O Hf Hf O Hf O O O Hf O Hf O O O O O Hf Hf O O Hf O Hf O O O O O O Hf Hf O O Hf O O O O O Hf O Hf O O O Hf O Hf O O O Hf Hf O O Hf O O O O O O O Mg Mg O Mg Mg O O O B B O O Mg Mg", "tags": "01111010111010101101110001110011001101001000010100111111110111100010000121221121212121122221121111212221221111211112212212112222221221121211212111111111111111111", "positions_angstrom": [[6.169, 8.598, 8.846], [1.558, 7.567, 11.697], [9.881, 3.28, 9.86], [0.474, 8.735, 11.66], [7.949, 5.991, 12.234], [3.147, 6.063, 7.086], [3.024, 5.491, 11.336], [7.966, 6.501, 6.343], [5.52, 8.107, 10.258], [9.644, 7.776, 14.282], [10.492, 4.142, 14.847], [3.481, 0.656, 8.506], [9.065, 0.922, 13.438], [1.668, 5.991, 7.776], [1.234, 10.157, 11.63], [1.436, 3.488, 6.477], [7.354, 3.395, 17.547], [2.753, 10.3, 12.312], [7.749, 8.847, 9.037], [5.229, 7.848, 13.057], [5.091, 1.348, 10.501], [10.247, 8.817, 13.156], [9.06, 3.06, 6.823], [9.16, 4.525, 7.467], [2.323, 1.757, 8.694], [10.004, 4.049, 11.237], [8.655, 1.106, 14.967], [1.722, 6.237, 10.798], [2.502, 4.258, 5.464], [5.231, 5.897, 5.686], [8.709, 7.787, 9.78], [8.603, 4.582, 11.844], [0.892, 1.212, 9.215], [1.892, 6.64, 9.256], [5.398, 8.835, 11.732], [0.854, 3.283, 13.786], [6.396, 6.218, 6.83], [5.459, 6.405, 13.742], [6.425, 4.864, 7.767], [9.197, 1.808, 7.856], [6.49, 5.623, 12.777], [5.918, 7.503, 7.686], [6.14, 3.351, 7.19], [2.119, 2.193, 7.141], [5.834, 2.175, 8.26], [2.954, 2.766, 9.842], [3.899, 4.96, 6.114], [3.906, 9.482, 11.591], [10.445, 3.09, 5.883], [4.702, 3.563, 6.441], [4.128, 5.523, 13.752], [3.014, 1.377, 12.126], [0.391, 5.382, 11.033], [0.136, 3.082, 12.354], [6.6, 9.801, 12.048], [3.886, 2.258, 11.1], [4.421, 3.488, 11.994], [9.004, 0.854, 10.333], [7.493, 2.953, 6.308], [5.869, 6.46, 15.314], [7.961, 6.978, 10.966], [9.945, 8.565, 10.468], [1.165, 1.863, 14.43], [9.209, 6.753, 8.674], [0.376, 6.528, 6.856], [5.028, 0.92, 8.925], [8.625, 6.792, 13.49], [9.854, 1.72, 9.339], [5.696, 10.062, 8.425], [9.309, 6.097, 7.226], [1.32, 4.409, 7.837], [3.448, 4.623, 12.621], [7.764, 9.91, 21.545], [0.362, 0.489, 18.256], [2.51, 2.175, 23.311], [6.014, 3.546, 21.835], [1.295, 3.049, 17.48], [10.725, 6.852, 15.01], [4.266, 6.13, 22.938], [2.422, 8.494, 19.745], [2.514, 3.545, 21.838], [6.063, 9.941, 18.189], [9.513, 8.796, 21.838], [5.997, 0.778, 19.702], [6.016, 4.984, 23.362], [7.63, 2.168, 19.234], [0.676, 7.103, 19.217], [7.762, 7.384, 21.354], [0.766, 6.131, 22.938], [0.761, 7.383, 21.354], [9.513, 7.426, 23.311], [6.0, 8.51, 19.731], [2.249, 9.84, 18.18], [6.015, 10.235, 23.361], [2.583, 4.67, 18.015], [2.688, 0.919, 19.318], [0.89, 5.73, 17.525], [9.515, 2.882, 19.63], [2.511, 7.425, 23.313], [4.165, 8.914, 17.969], [2.513, 8.795, 21.839], [7.765, 6.131, 22.937], [4.258, 7.383, 21.355], [5.032, 1.061, 17.483], [0.764, 0.882, 22.936], [0.764, 9.909, 21.548], [0.9, 2.141, 19.241], [6.157, 6.125, 18.767], [8.015, 0.506, 18.117], [4.043, 6.064, 17.428], [0.76, 2.133, 21.352], [8.052, 5.888, 16.616], [9.468, 8.635, 19.597], [9.969, 5.461, 16.17], [7.855, 7.167, 19.283], [9.514, 10.234, 23.361], [4.257, 2.133, 21.352], [5.86, 5.134, 17.004], [0.765, 4.66, 21.548], [2.514, 10.234, 23.362], [2.594, 3.418, 19.679], [6.011, 2.176, 23.307], [2.515, 6.058, 19.471], [4.239, 7.278, 19.158], [2.516, 4.983, 23.363], [4.264, 0.882, 22.936], [9.511, 2.176, 23.307], [4.264, 4.66, 21.548], [6.011, 7.426, 23.309], [9.514, 3.547, 21.836], [4.988, 0.736, 14.692], [7.764, 0.883, 22.934], [4.263, 9.909, 21.548], [5.684, 9.276, 15.819], [4.274, 3.542, 17.459], [6.013, 8.797, 21.837], [4.431, 2.089, 19.172], [7.759, 2.135, 21.351], [5.987, 3.337, 19.736], [9.432, 9.61, 17.486], [9.515, 4.985, 23.361], [9.461, 6.061, 19.294], [7.765, 4.662, 21.546], [7.625, 8.499, 17.703], [9.879, 0.429, 15.838], [8.439, 2.606, 15.564], [8.902, 8.583, 15.461], [4.744, 2.223, 15.953], [8.001, 0.511, 11.838], [2.483, 0.184, 16.438], [0.466, 0.193, 13.739], [1.031, 1.487, 16.305], [6.208, 3.541, 15.563], [2.404, 9.845, 13.801], [7.28, 0.37, 15.301], [5.987, -0.031, 15.191], [7.354, 3.132, 16.194], [2.238, 4.032, 13.469], [0.686, 8.485, 17.663], [7.171, 7.793, 15.908], [3.692, 9.822, 15.234]]}, "run_times": ["melt and quench of 2 cells with the learned potential PET-MAD, 64 runs (161 atoms): 2,740 to 5,607 s each on 4 vCPUs (AMD EPYC, Intel Xeon).", "r²SCAN relaxation, 128 runs (161 atoms): 110 to 922 s each on 16 vCPUs (AMD EPYC, Intel Xeon).", "HSE06 single point, 4 runs (161 atoms): 529 to 701 s each on 16 vCPUs (AMD EPYC, Intel Xeon)."]}